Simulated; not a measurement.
{"formula": "NbHTeSe", "space_group": "R3m", "property": "band gap", "method": {"name": "HSE06, without phonons or spin–orbit coupling, but for the values that name the coupling", "program": "dft", "known_error": "In our tests on 150 semiconductors to which it gave 1 to 4 eV, HSE06 missed the measured gap by 0.3 eV on average, and was up to about 1 eV too narrow in ionic ones."}, "notes": ["HSE06's band edges were sought on its k-mesh, at points where the ground state's bands lie at or near their edges, and where its own levels pointed to a narrower gap. So a place that symmetry doesn't fix is usually taken from those bands, and is only rough.", "The change that spin–orbit coupling makes to the gap is from HSE06 made self-consistent with it.", "In our tests on 16 gaps under 4 eV, HSE06 with the coupling was 0.2 eV narrower than measured on average, and it can be 1 eV narrower in an ionic crystal.", "Coordinates of k are in the reciprocal axes of the conventional cell."], "values": {"band_gap_eV": 1.63, "gap_type": "indirect", "valence_top_at": "near k = (0.02, 0.06, 1.43)", "conduction_bottom_at": "near k = (0.19, 0.19, 0)", "least_direct_gap_eV": 2.16, "least_direct_gap_at": "near k = (0.18, 0.18, 0)", "band_gap_with_spin_orbit_eV": 1.5, "least_direct_gap_with_spin_orbit_eV": 2.07}, "structure": {"cell": {"a": 3.508, "c": 21.078}, "sites": [["Nb", "3a", 0, 0, 0], ["H", "3a", 0, 0, 0.3375], ["Te", "3a", 0, 0, 0.7608], ["Se", "3a", 0, 0, 0.5858]], "relaxed_in": "r²SCAN+rVV10", "starting_structure": "a calculated one from the Alexandria database"}, "ground_state": {"method": "r²SCAN+rVV10", "program": "dft", "energy_above_hull_meV_per_atom": 6, "band_gap_eV": 1.28, "band_gap_with_spin_orbit_eV": 1.17, "magnetic_order": "none"}, "run_times": {"this_property": ["HSE06 single point with band energies, 2 runs (4 atoms, bands at 4 k-points): 11 s (50 k-points) and 26 s (256 k-points) on 16 vCPUs (Intel Xeon).", "HSE06+SOC single point with band energies (4 atoms, 50 k-points, bands at 4 k-points): 88 s on 16 vCPUs (Intel Xeon).", "Together these used 33 vCPU-minutes."]}}